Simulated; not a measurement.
{"series": "Quadrupole couplings: pairs of H in oxygen vacancies in amorphous In–Zn oxides", "what_changes": "Zn's share of the cations, and the rate of cooling where the members' names differ in it", "about": "These values are gathered from the members' own records, and the series may have further members that aren't given here. A pair of members is compared in the methods that have both. The methods disagree on it if two put it in opposite orders, each by more than any stated margin, and it's otherwise too close to tell if one is within that margin. Signs are counted likewise. A percentage is null where the mean size is within the margin. Agreement between methods doesn't show that they're right.", "quantities": [{"quantity": "the mean over a film of the size of ²H's C_Q at a hydroxyl's H at charge +2, in MHz", "methods_and_checks": ["Plane-wave PAW DFT in VASP 6.6.1, with the potentials In_d, Ga_d_GW, Zn, O and H, at 450 eV, in a periodic amorphous cell of about 72 metal atoms, made self-consistent at the one k-point (¼, ¼, ¼). Each run begins with a rough one in PBEsol, which in a charged cell gives a BRMIX warning, as it starts from neutral atoms. Every run is a single point at a structure that r²SCAN relaxed in our DFT code, in a cell that a learned potential had quenched. A defect's structure is a minimum from a search about one site. It needn't be the lowest there, nor its charge the stable one. The cell has one defect for about 100 O, and a uniform background cancels any charge. Its O are matched to the perfect film's by the least movement, which also names any vacant site, and a distance from the defect is from the nearest of that site and its H. r²SCAN and LAK are meta-GGAs, and HSE06 is a screened hybrid. A quadrupole coupling, as NMR sees it, is C_Q = eQV_zz/h, where V_zz is the largest principal value in size of the electric field gradient at the nucleus, with the atoms at rest and no spin. η is that tensor's asymmetry, from 0 to 1, and near 1 the sign of C_Q means little. Q is 2.85783 for ²H, −25.58 for ¹⁷O, 772 for ¹¹⁵In, 107 for ⁷¹Ga and 122 for ⁶⁷Zn, in mb (Pyykkö, Mol. Phys. 116, 1328, 2018), the last good to 8%. The cores are frozen, so their polarisation is left out. The atoms described are any H, any hydroxyl's O, the nearest metal to any H on metal and, where electrons are trapped, the nearby metal or pair of metals whose spheres gain most s electrons in r²SCAN. Beside an H, those must also match the metals that hold the electrons in our DFT code. If that leaves no O or no metal, the most changed one is added, which is that within 4 Å whose 1s level the defect moves most, up or down. In, Ga and Zn count as bonded to O within 2.65, 2.35 and 2.5 Å, and to H within 2.45, 2.2 and 2.25, and H to O within 1.3. Against PySCF's r²SCAN with all electrons in 11 small molecules, the gradients at In, Ga and Zn were on average 10 to 12% too small with the usual potentials, and 2 to 4% with semicore ones, which free the next s and p shells. With either they were about 4% too small at O, and 3% too large at H. In four cells of amorphous InGaZnO₄, semicore potentials raised In's by 10%, Ga's by 9% and Zn's by 4%. No value here is corrected for that. In five defects' cells with the usual potentials, a cutoff of 600 eV or four k-points moved an element's in r²SCAN by under 1% on average. No larger cell was tried, and no second code has repeated a film. Against seven measured couplings of Zn, Ga and O in crystalline oxides and hydroxides, r²SCAN's median miss was 20%, which misses our bar of 15%, LAK's 20% and HSE06's 18%. r²SCAN's were 20 to 26% too small at three Ga, 43% at the one Zn, and up to 17% too large at three O. With semicore potentials, which we tried afterwards, its median miss was 18%. We found none at In or H, or in a film. Sites with no such form, which can be most of them, give no value. Two sites that lead to one form count once, and a quantity is over those that have it in all its methods. The methods share their atoms, so they can agree on a difference that is only the sample's scatter."], "members": [{"member": "In:Ga:Zn = 1:0:0, cooled at 30 K/ps", "note": "Over 7 values, with a standard error of about 0.010.", "r²SCAN": 0.259, "LAK": 0.258, "HSE06": 0.26}, {"member": "In:Ga:Zn = 5:0:1, cooled at 30 K/ps", "note": "Over 7 values, with a standard error of about 0.021. In 1, the form leaves a lasting rearrangement of the film.", "r²SCAN": 0.241, "LAK": 0.24, "HSE06": 0.243}, {"member": "In:Ga:Zn = 2:0:1, cooled at 30 K/ps", "note": "Over 8 values, with a standard error of about 0.019. In 2, the form leaves a lasting rearrangement of the film.", "r²SCAN": 0.248, "LAK": 0.247, "HSE06": 0.249}, {"member": "In:Ga:Zn = 1:0:1, cooled at 10 K/ps", "note": "Over 7 values, with a standard error of about 0.015. In 1, the form relaxes to another structure in HSE06. In 1, the form leaves a lasting rearrangement of the film.", "r²SCAN": 0.205, "LAK": 0.203, "HSE06": 0.206}, {"member": "In:Ga:Zn = 1:0:2, cooled at 10 K/ps", "note": "Over 7 values, with a standard error of about 0.017.", "r²SCAN": 0.241, "LAK": 0.24, "HSE06": 0.242}, {"member": "In:Ga:Zn = 1:0:3, cooled at 30 K/ps", "note": "Over 7 values, with a standard error of about 0.018.", "r²SCAN": 0.248, "LAK": 0.247, "HSE06": 0.249}, {"member": "In:Ga:Zn = 1:0:5, cooled at 30 K/ps", "note": "Over 6 values, with a standard error of about 0.023. In 1, the form leaves a lasting rearrangement of the film.", "r²SCAN": 0.2, "LAK": 0.198, "HSE06": 0.201}], "agreement": {"margin": 0.032, "all methods": {"on_each_member's_sign": {"agree": 7, "disagree": 0}, "on_each_pair's_order": {"agree": 10, "disagree": 0, "too_close_to_tell": 11}}, "LAK against r²SCAN": {"on_each_member's_sign": {"agree": 7, "disagree": 0}, "on_each_pair's_order": {"agree": 10, "disagree": 0, "too_close_to_tell": 11}, "mean_difference": -0.00129, "mean_absolute_difference_as_percent_of_the_mean_size": 0.5, "mean_absolute_difference_in_changes_between_members_as_percent_of_their_mean_size": null}, "HSE06 against r²SCAN": {"on_each_member's_sign": {"agree": 7, "disagree": 0}, "on_each_pair's_order": {"agree": 10, "disagree": 0, "too_close_to_tell": 11}, "mean_difference": 0.00114, "mean_absolute_difference_as_percent_of_the_mean_size": 0.5, "mean_absolute_difference_in_changes_between_members_as_percent_of_their_mean_size": null}}}, {"quantity": "the mean over a film of the size of ²H's C_Q at an H on metal at charge +2, in MHz", "methods_and_checks": ["Plane-wave PAW DFT in VASP 6.6.1, with the potentials In_d, Ga_d_GW, Zn, O and H, at 450 eV, in a periodic amorphous cell of about 72 metal atoms, made self-consistent at the one k-point (¼, ¼, ¼). Each run begins with a rough one in PBEsol, which in a charged cell gives a BRMIX warning, as it starts from neutral atoms. Every run is a single point at a structure that r²SCAN relaxed in our DFT code, in a cell that a learned potential had quenched. A defect's structure is a minimum from a search about one site. It needn't be the lowest there, nor its charge the stable one. The cell has one defect for about 100 O, and a uniform background cancels any charge. Its O are matched to the perfect film's by the least movement, which also names any vacant site, and a distance from the defect is from the nearest of that site and its H. r²SCAN and LAK are meta-GGAs, and HSE06 is a screened hybrid. A quadrupole coupling, as NMR sees it, is C_Q = eQV_zz/h, where V_zz is the largest principal value in size of the electric field gradient at the nucleus, with the atoms at rest and no spin. η is that tensor's asymmetry, from 0 to 1, and near 1 the sign of C_Q means little. Q is 2.85783 for ²H, −25.58 for ¹⁷O, 772 for ¹¹⁵In, 107 for ⁷¹Ga and 122 for ⁶⁷Zn, in mb (Pyykkö, Mol. Phys. 116, 1328, 2018), the last good to 8%. The cores are frozen, so their polarisation is left out. The atoms described are any H, any hydroxyl's O, the nearest metal to any H on metal and, where electrons are trapped, the nearby metal or pair of metals whose spheres gain most s electrons in r²SCAN. Beside an H, those must also match the metals that hold the electrons in our DFT code. If that leaves no O or no metal, the most changed one is added, which is that within 4 Å whose 1s level the defect moves most, up or down. In, Ga and Zn count as bonded to O within 2.65, 2.35 and 2.5 Å, and to H within 2.45, 2.2 and 2.25, and H to O within 1.3. Against PySCF's r²SCAN with all electrons in 11 small molecules, the gradients at In, Ga and Zn were on average 10 to 12% too small with the usual potentials, and 2 to 4% with semicore ones, which free the next s and p shells. With either they were about 4% too small at O, and 3% too large at H. In four cells of amorphous InGaZnO₄, semicore potentials raised In's by 10%, Ga's by 9% and Zn's by 4%. No value here is corrected for that. In five defects' cells with the usual potentials, a cutoff of 600 eV or four k-points moved an element's in r²SCAN by under 1% on average. No larger cell was tried, and no second code has repeated a film. Against seven measured couplings of Zn, Ga and O in crystalline oxides and hydroxides, r²SCAN's median miss was 20%, which misses our bar of 15%, LAK's 20% and HSE06's 18%. r²SCAN's were 20 to 26% too small at three Ga, 43% at the one Zn, and up to 17% too large at three O. With semicore potentials, which we tried afterwards, its median miss was 18%. We found none at In or H, or in a film. Sites with no such form, which can be most of them, give no value. Two sites that lead to one form count once, and a quantity is over those that have it in all its methods. The methods share their atoms, so they can agree on a difference that is only the sample's scatter."], "members": [{"member": "In:Ga:Zn = 1:0:0, cooled at 30 K/ps", "note": "Over 7 values, with a standard error of about 0.003.", "r²SCAN": 0.042, "LAK": 0.044, "HSE06": 0.044}, {"member": "In:Ga:Zn = 5:0:1, cooled at 30 K/ps", "note": "Over 7 values, with a standard error of about 0.004. In 1, the form leaves a lasting rearrangement of the film.", "r²SCAN": 0.052, "LAK": 0.054, "HSE06": 0.054}, {"member": "In:Ga:Zn = 2:0:1, cooled at 30 K/ps", "note": "Over 8 values, with a standard error of about 0.005. In 2, the form leaves a lasting rearrangement of the film.", "r²SCAN": 0.054, "LAK": 0.056, "HSE06": 0.055}, {"member": "In:Ga:Zn = 1:0:1, cooled at 10 K/ps", "note": "Over 7 values, with a standard error of about 0.003. In 1, the form relaxes to another structure in HSE06. In 1, the form leaves a lasting rearrangement of the film.", "r²SCAN": 0.045, "LAK": 0.047, "HSE06": 0.047}, {"member": "In:Ga:Zn = 1:0:2, cooled at 10 K/ps", "note": "Over 7 values, with a standard error of about 0.003.", "r²SCAN": 0.045, "LAK": 0.047, "HSE06": 0.047}, {"member": "In:Ga:Zn = 1:0:3, cooled at 30 K/ps", "note": "Over 7 values, with a standard error of about 0.004.", "r²SCAN": 0.047, "LAK": 0.049, "HSE06": 0.049}, {"member": "In:Ga:Zn = 1:0:5, cooled at 30 K/ps", "note": "Over 6 values, with a standard error of about 0.004. In 1, the form leaves a lasting rearrangement of the film.", "r²SCAN": 0.047, "LAK": 0.049, "HSE06": 0.049}], "agreement": {"margin": 0.007, "all methods": {"on_each_member's_sign": {"agree": 7, "disagree": 0}, "on_each_pair's_order": {"agree": 4, "disagree": 0, "too_close_to_tell": 17}}, "LAK against r²SCAN": {"on_each_member's_sign": {"agree": 7, "disagree": 0}, "on_each_pair's_order": {"agree": 4, "disagree": 0, "too_close_to_tell": 17}, "mean_difference": 0.002, "mean_absolute_difference_as_percent_of_the_mean_size": 4.2, "mean_absolute_difference_in_changes_between_members_as_percent_of_their_mean_size": null}, "HSE06 against r²SCAN": {"on_each_member's_sign": {"agree": 7, "disagree": 0}, "on_each_pair's_order": {"agree": 4, "disagree": 0, "too_close_to_tell": 17}, "mean_difference": 0.00186, "mean_absolute_difference_as_percent_of_the_mean_size": 3.9, "mean_absolute_difference_in_changes_between_members_as_percent_of_their_mean_size": null}}}, {"quantity": "the mean over a film of the size of ²H's C_Q at an H on metal at charge 0, in MHz", "methods_and_checks": ["Plane-wave PAW DFT in VASP 6.6.1, with the potentials In_d, Ga_d_GW, Zn, O and H, at 450 eV, in a periodic amorphous cell of about 72 metal atoms, made self-consistent at the one k-point (¼, ¼, ¼). Each run begins with a rough one in PBEsol, which in a charged cell gives a BRMIX warning, as it starts from neutral atoms. Every run is a single point at a structure that r²SCAN relaxed in our DFT code, in a cell that a learned potential had quenched. A defect's structure is a minimum from a search about one site. It needn't be the lowest there, nor its charge the stable one. The cell has one defect for about 100 O, and a uniform background cancels any charge. Its O are matched to the perfect film's by the least movement, which also names any vacant site, and a distance from the defect is from the nearest of that site and its H. r²SCAN and LAK are meta-GGAs, and HSE06 is a screened hybrid. A quadrupole coupling, as NMR sees it, is C_Q = eQV_zz/h, where V_zz is the largest principal value in size of the electric field gradient at the nucleus, with the atoms at rest and no spin. η is that tensor's asymmetry, from 0 to 1, and near 1 the sign of C_Q means little. Q is 2.85783 for ²H, −25.58 for ¹⁷O, 772 for ¹¹⁵In, 107 for ⁷¹Ga and 122 for ⁶⁷Zn, in mb (Pyykkö, Mol. Phys. 116, 1328, 2018), the last good to 8%. The cores are frozen, so their polarisation is left out. The atoms described are any H, any hydroxyl's O, the nearest metal to any H on metal and, where electrons are trapped, the nearby metal or pair of metals whose spheres gain most s electrons in r²SCAN. Beside an H, those must also match the metals that hold the electrons in our DFT code. If that leaves no O or no metal, the most changed one is added, which is that within 4 Å whose 1s level the defect moves most, up or down. In, Ga and Zn count as bonded to O within 2.65, 2.35 and 2.5 Å, and to H within 2.45, 2.2 and 2.25, and H to O within 1.3. Against PySCF's r²SCAN with all electrons in 11 small molecules, the gradients at In, Ga and Zn were on average 10 to 12% too small with the usual potentials, and 2 to 4% with semicore ones, which free the next s and p shells. With either they were about 4% too small at O, and 3% too large at H. In four cells of amorphous InGaZnO₄, semicore potentials raised In's by 10%, Ga's by 9% and Zn's by 4%. No value here is corrected for that. In five defects' cells with the usual potentials, a cutoff of 600 eV or four k-points moved an element's in r²SCAN by under 1% on average. No larger cell was tried, and no second code has repeated a film. Against seven measured couplings of Zn, Ga and O in crystalline oxides and hydroxides, r²SCAN's median miss was 20%, which misses our bar of 15%, LAK's 20% and HSE06's 18%. r²SCAN's were 20 to 26% too small at three Ga, 43% at the one Zn, and up to 17% too large at three O. With semicore potentials, which we tried afterwards, its median miss was 18%. We found none at In or H, or in a film. Sites with no such form, which can be most of them, give no value. Two sites that lead to one form count once, and a quantity is over those that have it in all its methods. The methods share their atoms, so they can agree on a difference that is only the sample's scatter."], "members": [{"member": "In:Ga:Zn = 1:0:0, cooled at 30 K/ps", "note": "Over 14 values, with a standard error of about 0.003. In 2, the form leaves a lasting rearrangement of the film. In 2, the form relaxes to another structure in HSE06.", "r²SCAN": 0.05, "LAK": 0.052, "HSE06": 0.051}, {"member": "In:Ga:Zn = 5:0:1, cooled at 30 K/ps", "note": "Over 16 values, with a standard error of about 0.004. In 2, the form relaxes to another structure in HSE06. In 4, the form leaves a lasting rearrangement of the film.", "r²SCAN": 0.051, "LAK": 0.053, "HSE06": 0.052}, {"member": "In:Ga:Zn = 2:0:1, cooled at 30 K/ps", "note": "Over 16 values, with a standard error of about 0.003. In 2, the form relaxes to another structure in HSE06. In 4, the form leaves a lasting rearrangement of the film.", "r²SCAN": 0.055, "LAK": 0.058, "HSE06": 0.057}, {"member": "In:Ga:Zn = 1:0:1, cooled at 10 K/ps", "note": "Over 14 values, with a standard error of about 0.004. In 6, the form leaves a lasting rearrangement of the film. In 2, the form relaxes to another structure in HSE06.", "r²SCAN": 0.057, "LAK": 0.059, "HSE06": 0.059}, {"member": "In:Ga:Zn = 1:0:2, cooled at 10 K/ps", "note": "Over 16 values, with a standard error of about 0.004. In 2, the form lies over another that a wider search found at its site. In 4, the form leaves a lasting rearrangement of the film.", "r²SCAN": 0.051, "LAK": 0.052, "HSE06": 0.052}, {"member": "In:Ga:Zn = 1:0:3, cooled at 30 K/ps", "note": "Over 14 values, with a standard error of about 0.004. In 4, the form leaves a lasting rearrangement of the film.", "r²SCAN": 0.06, "LAK": 0.062, "HSE06": 0.062}, {"member": "In:Ga:Zn = 1:0:5, cooled at 30 K/ps", "note": "Over 12 values, with a standard error of about 0.005.", "r²SCAN": 0.06, "LAK": 0.062, "HSE06": 0.062}], "agreement": {"margin": 0.006, "all methods": {"on_each_member's_sign": {"agree": 7, "disagree": 0}, "on_each_pair's_order": {"agree": 7, "disagree": 0, "too_close_to_tell": 14}}, "LAK against r²SCAN": {"on_each_member's_sign": {"agree": 7, "disagree": 0}, "on_each_pair's_order": {"agree": 7, "disagree": 0, "too_close_to_tell": 14}, "mean_difference": 0.002, "mean_absolute_difference_as_percent_of_the_mean_size": 3.6, "mean_absolute_difference_in_changes_between_members_as_percent_of_their_mean_size": null}, "HSE06 against r²SCAN": {"on_each_member's_sign": {"agree": 7, "disagree": 0}, "on_each_pair's_order": {"agree": 7, "disagree": 0, "too_close_to_tell": 14}, "mean_difference": 0.00157, "mean_absolute_difference_as_percent_of_the_mean_size": 2.9, "mean_absolute_difference_in_changes_between_members_as_percent_of_their_mean_size": null}}}, {"quantity": "the mean over a film of the size of ¹¹⁵In's C_Q at the nearest metal to an H on metal at charge +2, in MHz", "methods_and_checks": ["Plane-wave PAW DFT in VASP 6.6.1, with the potentials In_d, Ga_d_GW, Zn, O and H, at 450 eV, in a periodic amorphous cell of about 72 metal atoms, made self-consistent at the one k-point (¼, ¼, ¼). Each run begins with a rough one in PBEsol, which in a charged cell gives a BRMIX warning, as it starts from neutral atoms. Every run is a single point at a structure that r²SCAN relaxed in our DFT code, in a cell that a learned potential had quenched. A defect's structure is a minimum from a search about one site. It needn't be the lowest there, nor its charge the stable one. The cell has one defect for about 100 O, and a uniform background cancels any charge. Its O are matched to the perfect film's by the least movement, which also names any vacant site, and a distance from the defect is from the nearest of that site and its H. r²SCAN and LAK are meta-GGAs, and HSE06 is a screened hybrid. A quadrupole coupling, as NMR sees it, is C_Q = eQV_zz/h, where V_zz is the largest principal value in size of the electric field gradient at the nucleus, with the atoms at rest and no spin. η is that tensor's asymmetry, from 0 to 1, and near 1 the sign of C_Q means little. Q is 2.85783 for ²H, −25.58 for ¹⁷O, 772 for ¹¹⁵In, 107 for ⁷¹Ga and 122 for ⁶⁷Zn, in mb (Pyykkö, Mol. Phys. 116, 1328, 2018), the last good to 8%. The cores are frozen, so their polarisation is left out. The atoms described are any H, any hydroxyl's O, the nearest metal to any H on metal and, where electrons are trapped, the nearby metal or pair of metals whose spheres gain most s electrons in r²SCAN. Beside an H, those must also match the metals that hold the electrons in our DFT code. If that leaves no O or no metal, the most changed one is added, which is that within 4 Å whose 1s level the defect moves most, up or down. In, Ga and Zn count as bonded to O within 2.65, 2.35 and 2.5 Å, and to H within 2.45, 2.2 and 2.25, and H to O within 1.3. Against PySCF's r²SCAN with all electrons in 11 small molecules, the gradients at In, Ga and Zn were on average 10 to 12% too small with the usual potentials, and 2 to 4% with semicore ones, which free the next s and p shells. With either they were about 4% too small at O, and 3% too large at H. In four cells of amorphous InGaZnO₄, semicore potentials raised In's by 10%, Ga's by 9% and Zn's by 4%. No value here is corrected for that. In five defects' cells with the usual potentials, a cutoff of 600 eV or four k-points moved an element's in r²SCAN by under 1% on average. No larger cell was tried, and no second code has repeated a film. Against seven measured couplings of Zn, Ga and O in crystalline oxides and hydroxides, r²SCAN's median miss was 20%, which misses our bar of 15%, LAK's 20% and HSE06's 18%. r²SCAN's were 20 to 26% too small at three Ga, 43% at the one Zn, and up to 17% too large at three O. With semicore potentials, which we tried afterwards, its median miss was 18%. We found none at In or H, or in a film. Sites with no such form, which can be most of them, give no value. Two sites that lead to one form count once, and a quantity is over those that have it in all its methods. The methods share their atoms, so they can agree on a difference that is only the sample's scatter."], "members": [{"member": "In:Ga:Zn = 1:0:0, cooled at 30 K/ps", "note": "Over 7 values, with a standard error of about 39.", "r²SCAN": 246.0, "LAK": 243.0, "HSE06": 259.0}, {"member": "In:Ga:Zn = 5:0:1, cooled at 30 K/ps", "note": "Over 4 values, with a standard error of about 37. In 1, the form leaves a lasting rearrangement of the film.", "r²SCAN": 170.0, "LAK": 168.0, "HSE06": 179.0}, {"member": "In:Ga:Zn = 2:0:1, cooled at 30 K/ps", "note": "Over 6 values, with a standard error of about 26. In 2, the form leaves a lasting rearrangement of the film.", "r²SCAN": 235.0, "LAK": 234.0, "HSE06": 245.0}, {"member": "In:Ga:Zn = 1:0:1, cooled at 10 K/ps", "note": "Over 4 values, with a standard error of about 23. In 1, the form leaves a lasting rearrangement of the film.", "r²SCAN": 155.0, "LAK": 155.0, "HSE06": 163.0}], "agreement": {"margin": 55.0, "all methods": {"on_each_member's_sign": {"agree": 4, "disagree": 0}, "on_each_pair's_order": {"agree": 4, "disagree": 0, "too_close_to_tell": 2}}, "LAK against r²SCAN": {"on_each_member's_sign": {"agree": 4, "disagree": 0}, "on_each_pair's_order": {"agree": 4, "disagree": 0, "too_close_to_tell": 2}, "mean_difference": -1.5, "mean_absolute_difference_as_percent_of_the_mean_size": 0.7, "mean_absolute_difference_in_changes_between_members_as_percent_of_their_mean_size": 3.0}, "HSE06 against r²SCAN": {"on_each_member's_sign": {"agree": 4, "disagree": 0}, "on_each_pair's_order": {"agree": 4, "disagree": 0, "too_close_to_tell": 2}, "mean_difference": 10.0, "mean_absolute_difference_as_percent_of_the_mean_size": 5.0, "mean_absolute_difference_in_changes_between_members_as_percent_of_their_mean_size": 4.7}}}, {"quantity": "the mean over a film of the size of ¹¹⁵In's C_Q at the nearest metal to an H on metal at charge 0, in MHz", "methods_and_checks": ["Plane-wave PAW DFT in VASP 6.6.1, with the potentials In_d, Ga_d_GW, Zn, O and H, at 450 eV, in a periodic amorphous cell of about 72 metal atoms, made self-consistent at the one k-point (¼, ¼, ¼). Each run begins with a rough one in PBEsol, which in a charged cell gives a BRMIX warning, as it starts from neutral atoms. Every run is a single point at a structure that r²SCAN relaxed in our DFT code, in a cell that a learned potential had quenched. A defect's structure is a minimum from a search about one site. It needn't be the lowest there, nor its charge the stable one. The cell has one defect for about 100 O, and a uniform background cancels any charge. Its O are matched to the perfect film's by the least movement, which also names any vacant site, and a distance from the defect is from the nearest of that site and its H. r²SCAN and LAK are meta-GGAs, and HSE06 is a screened hybrid. A quadrupole coupling, as NMR sees it, is C_Q = eQV_zz/h, where V_zz is the largest principal value in size of the electric field gradient at the nucleus, with the atoms at rest and no spin. η is that tensor's asymmetry, from 0 to 1, and near 1 the sign of C_Q means little. Q is 2.85783 for ²H, −25.58 for ¹⁷O, 772 for ¹¹⁵In, 107 for ⁷¹Ga and 122 for ⁶⁷Zn, in mb (Pyykkö, Mol. Phys. 116, 1328, 2018), the last good to 8%. The cores are frozen, so their polarisation is left out. The atoms described are any H, any hydroxyl's O, the nearest metal to any H on metal and, where electrons are trapped, the nearby metal or pair of metals whose spheres gain most s electrons in r²SCAN. Beside an H, those must also match the metals that hold the electrons in our DFT code. If that leaves no O or no metal, the most changed one is added, which is that within 4 Å whose 1s level the defect moves most, up or down. In, Ga and Zn count as bonded to O within 2.65, 2.35 and 2.5 Å, and to H within 2.45, 2.2 and 2.25, and H to O within 1.3. Against PySCF's r²SCAN with all electrons in 11 small molecules, the gradients at In, Ga and Zn were on average 10 to 12% too small with the usual potentials, and 2 to 4% with semicore ones, which free the next s and p shells. With either they were about 4% too small at O, and 3% too large at H. In four cells of amorphous InGaZnO₄, semicore potentials raised In's by 10%, Ga's by 9% and Zn's by 4%. No value here is corrected for that. In five defects' cells with the usual potentials, a cutoff of 600 eV or four k-points moved an element's in r²SCAN by under 1% on average. No larger cell was tried, and no second code has repeated a film. Against seven measured couplings of Zn, Ga and O in crystalline oxides and hydroxides, r²SCAN's median miss was 20%, which misses our bar of 15%, LAK's 20% and HSE06's 18%. r²SCAN's were 20 to 26% too small at three Ga, 43% at the one Zn, and up to 17% too large at three O. With semicore potentials, which we tried afterwards, its median miss was 18%. We found none at In or H, or in a film. Sites with no such form, which can be most of them, give no value. Two sites that lead to one form count once, and a quantity is over those that have it in all its methods. The methods share their atoms, so they can agree on a difference that is only the sample's scatter."], "members": [{"member": "In:Ga:Zn = 1:0:0, cooled at 30 K/ps", "note": "Over 14 values, with a standard error of about 23. In 2, the form leaves a lasting rearrangement of the film. In 2, the form relaxes to another structure in HSE06.", "r²SCAN": 259.0, "LAK": 257.0, "HSE06": 271.0}, {"member": "In:Ga:Zn = 5:0:1, cooled at 30 K/ps", "note": "Over 12 values, with a standard error of about 24. In 1, the form relaxes to another structure in HSE06. In 3, the form leaves a lasting rearrangement of the film.", "r²SCAN": 258.0, "LAK": 256.0, "HSE06": 271.0}, {"member": "In:Ga:Zn = 2:0:1, cooled at 30 K/ps", "note": "Over 12 values, with a standard error of about 29. In 2, the form relaxes to another structure in HSE06. In 3, the form leaves a lasting rearrangement of the film.", "r²SCAN": 240.0, "LAK": 239.0, "HSE06": 250.0}, {"member": "In:Ga:Zn = 1:0:1, cooled at 10 K/ps", "note": "Over 8 values, with a standard error of about 32. In 4, the form leaves a lasting rearrangement of the film. In 1, the form relaxes to another structure in HSE06.", "r²SCAN": 249.0, "LAK": 248.0, "HSE06": 261.0}], "agreement": {"margin": 46.0, "all methods": {"on_each_member's_sign": {"agree": 4, "disagree": 0}, "on_each_pair's_order": {"agree": 0, "disagree": 0, "too_close_to_tell": 6}}, "LAK against r²SCAN": {"on_each_member's_sign": {"agree": 4, "disagree": 0}, "on_each_pair's_order": {"agree": 0, "disagree": 0, "too_close_to_tell": 6}, "mean_difference": -1.5, "mean_absolute_difference_as_percent_of_the_mean_size": 0.6, "mean_absolute_difference_in_changes_between_members_as_percent_of_their_mean_size": null}, "HSE06 against r²SCAN": {"on_each_member's_sign": {"agree": 4, "disagree": 0}, "on_each_pair's_order": {"agree": 0, "disagree": 0, "too_close_to_tell": 6}, "mean_difference": 11.8, "mean_absolute_difference_as_percent_of_the_mean_size": 4.7, "mean_absolute_difference_in_changes_between_members_as_percent_of_their_mean_size": null}}}, {"quantity": "the mean over a film of the size of ¹⁷O's C_Q at a hydroxyl's O at charge +2, in MHz", "methods_and_checks": ["Plane-wave PAW DFT in VASP 6.6.1, with the potentials In_d, Ga_d_GW, Zn, O and H, at 450 eV, in a periodic amorphous cell of about 72 metal atoms, made self-consistent at the one k-point (¼, ¼, ¼). Each run begins with a rough one in PBEsol, which in a charged cell gives a BRMIX warning, as it starts from neutral atoms. Every run is a single point at a structure that r²SCAN relaxed in our DFT code, in a cell that a learned potential had quenched. A defect's structure is a minimum from a search about one site. It needn't be the lowest there, nor its charge the stable one. The cell has one defect for about 100 O, and a uniform background cancels any charge. Its O are matched to the perfect film's by the least movement, which also names any vacant site, and a distance from the defect is from the nearest of that site and its H. r²SCAN and LAK are meta-GGAs, and HSE06 is a screened hybrid. A quadrupole coupling, as NMR sees it, is C_Q = eQV_zz/h, where V_zz is the largest principal value in size of the electric field gradient at the nucleus, with the atoms at rest and no spin. η is that tensor's asymmetry, from 0 to 1, and near 1 the sign of C_Q means little. Q is 2.85783 for ²H, −25.58 for ¹⁷O, 772 for ¹¹⁵In, 107 for ⁷¹Ga and 122 for ⁶⁷Zn, in mb (Pyykkö, Mol. Phys. 116, 1328, 2018), the last good to 8%. The cores are frozen, so their polarisation is left out. The atoms described are any H, any hydroxyl's O, the nearest metal to any H on metal and, where electrons are trapped, the nearby metal or pair of metals whose spheres gain most s electrons in r²SCAN. Beside an H, those must also match the metals that hold the electrons in our DFT code. If that leaves no O or no metal, the most changed one is added, which is that within 4 Å whose 1s level the defect moves most, up or down. In, Ga and Zn count as bonded to O within 2.65, 2.35 and 2.5 Å, and to H within 2.45, 2.2 and 2.25, and H to O within 1.3. Against PySCF's r²SCAN with all electrons in 11 small molecules, the gradients at In, Ga and Zn were on average 10 to 12% too small with the usual potentials, and 2 to 4% with semicore ones, which free the next s and p shells. With either they were about 4% too small at O, and 3% too large at H. In four cells of amorphous InGaZnO₄, semicore potentials raised In's by 10%, Ga's by 9% and Zn's by 4%. No value here is corrected for that. In five defects' cells with the usual potentials, a cutoff of 600 eV or four k-points moved an element's in r²SCAN by under 1% on average. No larger cell was tried, and no second code has repeated a film. Against seven measured couplings of Zn, Ga and O in crystalline oxides and hydroxides, r²SCAN's median miss was 20%, which misses our bar of 15%, LAK's 20% and HSE06's 18%. r²SCAN's were 20 to 26% too small at three Ga, 43% at the one Zn, and up to 17% too large at three O. With semicore potentials, which we tried afterwards, its median miss was 18%. We found none at In or H, or in a film. Sites with no such form, which can be most of them, give no value. Two sites that lead to one form count once, and a quantity is over those that have it in all its methods. The methods share their atoms, so they can agree on a difference that is only the sample's scatter."], "members": [{"member": "In:Ga:Zn = 1:0:0, cooled at 30 K/ps", "note": "Over 7 values, with a standard error of about 0.17.", "r²SCAN": 5.35, "LAK": 5.62, "HSE06": 5.33}, {"member": "In:Ga:Zn = 5:0:1, cooled at 30 K/ps", "note": "Over 7 values, with a standard error of about 0.43. In 1, the form leaves a lasting rearrangement of the film.", "r²SCAN": 5.24, "LAK": 5.56, "HSE06": 5.23}, {"member": "In:Ga:Zn = 2:0:1, cooled at 30 K/ps", "note": "Over 8 values, with a standard error of about 0.41. In 2, the form leaves a lasting rearrangement of the film.", "r²SCAN": 5.4, "LAK": 5.59, "HSE06": 5.48}, {"member": "In:Ga:Zn = 1:0:1, cooled at 10 K/ps", "note": "Over 7 values, with a standard error of about 0.31. In 1, the form relaxes to another structure in HSE06. In 1, the form leaves a lasting rearrangement of the film.", "r²SCAN": 4.56, "LAK": 4.78, "HSE06": 4.61}, {"member": "In:Ga:Zn = 1:0:2, cooled at 10 K/ps", "note": "Over 7 values, with a standard error of about 0.32.", "r²SCAN": 5.41, "LAK": 5.63, "HSE06": 5.47}, {"member": "In:Ga:Zn = 1:0:3, cooled at 30 K/ps", "note": "Over 7 values, with a standard error of about 0.33.", "r²SCAN": 5.42, "LAK": 5.71, "HSE06": 5.45}, {"member": "In:Ga:Zn = 1:0:5, cooled at 30 K/ps", "note": "Over 6 values, with a standard error of about 0.49. In 1, the form leaves a lasting rearrangement of the film.", "r²SCAN": 4.97, "LAK": 5.15, "HSE06": 5.03}], "agreement": {"margin": 0.69, "all methods": {"on_each_member's_sign": {"agree": 7, "disagree": 0}, "on_each_pair's_order": {"agree": 4, "disagree": 0, "too_close_to_tell": 17}}, "LAK against r²SCAN": {"on_each_member's_sign": {"agree": 7, "disagree": 0}, "on_each_pair's_order": {"agree": 4, "disagree": 0, "too_close_to_tell": 17}, "mean_difference": 0.241, "mean_absolute_difference_as_percent_of_the_mean_size": 4.6, "mean_absolute_difference_in_changes_between_members_as_percent_of_their_mean_size": null}, "HSE06 against r²SCAN": {"on_each_member's_sign": {"agree": 7, "disagree": 0}, "on_each_pair's_order": {"agree": 4, "disagree": 0, "too_close_to_tell": 17}, "mean_difference": 0.0357, "mean_absolute_difference_as_percent_of_the_mean_size": 0.9, "mean_absolute_difference_in_changes_between_members_as_percent_of_their_mean_size": null}}}, {"quantity": "the mean over a film of the size of ¹⁷O's C_Q at the most changed O within 4 Å at charge 0, in MHz", "methods_and_checks": ["Plane-wave PAW DFT in VASP 6.6.1, with the potentials In_d, Ga_d_GW, Zn, O and H, at 450 eV, in a periodic amorphous cell of about 72 metal atoms, made self-consistent at the one k-point (¼, ¼, ¼). Each run begins with a rough one in PBEsol, which in a charged cell gives a BRMIX warning, as it starts from neutral atoms. Every run is a single point at a structure that r²SCAN relaxed in our DFT code, in a cell that a learned potential had quenched. A defect's structure is a minimum from a search about one site. It needn't be the lowest there, nor its charge the stable one. The cell has one defect for about 100 O, and a uniform background cancels any charge. Its O are matched to the perfect film's by the least movement, which also names any vacant site, and a distance from the defect is from the nearest of that site and its H. r²SCAN and LAK are meta-GGAs, and HSE06 is a screened hybrid. A quadrupole coupling, as NMR sees it, is C_Q = eQV_zz/h, where V_zz is the largest principal value in size of the electric field gradient at the nucleus, with the atoms at rest and no spin. η is that tensor's asymmetry, from 0 to 1, and near 1 the sign of C_Q means little. Q is 2.85783 for ²H, −25.58 for ¹⁷O, 772 for ¹¹⁵In, 107 for ⁷¹Ga and 122 for ⁶⁷Zn, in mb (Pyykkö, Mol. Phys. 116, 1328, 2018), the last good to 8%. The cores are frozen, so their polarisation is left out. The atoms described are any H, any hydroxyl's O, the nearest metal to any H on metal and, where electrons are trapped, the nearby metal or pair of metals whose spheres gain most s electrons in r²SCAN. Beside an H, those must also match the metals that hold the electrons in our DFT code. If that leaves no O or no metal, the most changed one is added, which is that within 4 Å whose 1s level the defect moves most, up or down. In, Ga and Zn count as bonded to O within 2.65, 2.35 and 2.5 Å, and to H within 2.45, 2.2 and 2.25, and H to O within 1.3. Against PySCF's r²SCAN with all electrons in 11 small molecules, the gradients at In, Ga and Zn were on average 10 to 12% too small with the usual potentials, and 2 to 4% with semicore ones, which free the next s and p shells. With either they were about 4% too small at O, and 3% too large at H. In four cells of amorphous InGaZnO₄, semicore potentials raised In's by 10%, Ga's by 9% and Zn's by 4%. No value here is corrected for that. In five defects' cells with the usual potentials, a cutoff of 600 eV or four k-points moved an element's in r²SCAN by under 1% on average. No larger cell was tried, and no second code has repeated a film. Against seven measured couplings of Zn, Ga and O in crystalline oxides and hydroxides, r²SCAN's median miss was 20%, which misses our bar of 15%, LAK's 20% and HSE06's 18%. r²SCAN's were 20 to 26% too small at three Ga, 43% at the one Zn, and up to 17% too large at three O. With semicore potentials, which we tried afterwards, its median miss was 18%. We found none at In or H, or in a film. Sites with no such form, which can be most of them, give no value. Two sites that lead to one form count once, and a quantity is over those that have it in all its methods. The methods share their atoms, so they can agree on a difference that is only the sample's scatter."], "members": [{"member": "In:Ga:Zn = 1:0:0, cooled at 30 K/ps", "note": "Over 7 values, with a standard error of about 0.47. In 1, the form leaves a lasting rearrangement of the film. In 1, the form relaxes to another structure in HSE06.", "r²SCAN": 3.3, "LAK": 3.08, "HSE06": 3.47}, {"member": "In:Ga:Zn = 5:0:1, cooled at 30 K/ps", "note": "Over 8 values, with a standard error of about 0.35. In 1, the form relaxes to another structure in HSE06. In 2, the form leaves a lasting rearrangement of the film.", "r²SCAN": 3.06, "LAK": 2.86, "HSE06": 3.24}, {"member": "In:Ga:Zn = 2:0:1, cooled at 30 K/ps", "note": "Over 8 values, with a standard error of about 0.47. In 1, the form relaxes to another structure in HSE06. In 2, the form leaves a lasting rearrangement of the film.", "r²SCAN": 3.34, "LAK": 3.1, "HSE06": 3.51}, {"member": "In:Ga:Zn = 1:0:1, cooled at 10 K/ps", "note": "Over 7 values, with a standard error of about 0.51. In 3, the form leaves a lasting rearrangement of the film. In 1, the form relaxes to another structure in HSE06.", "r²SCAN": 2.64, "LAK": 2.46, "HSE06": 2.78}, {"member": "In:Ga:Zn = 1:0:2, cooled at 10 K/ps", "note": "Over 8 values, with a standard error of about 0.45. In 1, the form lies over another that a wider search found at its site. In 2, the form leaves a lasting rearrangement of the film.", "r²SCAN": 3.62, "LAK": 3.42, "HSE06": 3.79}, {"member": "In:Ga:Zn = 1:0:3, cooled at 30 K/ps", "note": "Over 7 values, with a standard error of about 0.56. In 2, the form leaves a lasting rearrangement of the film.", "r²SCAN": 3.72, "LAK": 3.55, "HSE06": 3.84}, {"member": "In:Ga:Zn = 1:0:5, cooled at 30 K/ps", "note": "Over 6 values, with a standard error of about 0.43.", "r²SCAN": 3.72, "LAK": 3.47, "HSE06": 3.89}], "agreement": {"margin": 0.79, "all methods": {"on_each_member's_sign": {"agree": 7, "disagree": 0}, "on_each_pair's_order": {"agree": 3, "disagree": 0, "too_close_to_tell": 18}}, "LAK against r²SCAN": {"on_each_member's_sign": {"agree": 7, "disagree": 0}, "on_each_pair's_order": {"agree": 3, "disagree": 0, "too_close_to_tell": 18}, "mean_difference": -0.209, "mean_absolute_difference_as_percent_of_the_mean_size": 6.2, "mean_absolute_difference_in_changes_between_members_as_percent_of_their_mean_size": null}, "HSE06 against r²SCAN": {"on_each_member's_sign": {"agree": 7, "disagree": 0}, "on_each_pair's_order": {"agree": 3, "disagree": 0, "too_close_to_tell": 18}, "mean_difference": 0.16, "mean_absolute_difference_as_percent_of_the_mean_size": 4.8, "mean_absolute_difference_in_changes_between_members_as_percent_of_their_mean_size": null}}}, {"quantity": "the mean over a film of the size of ⁶⁷Zn's C_Q at the nearest metal to an H on metal at charge 0, in MHz", "methods_and_checks": ["Plane-wave PAW DFT in VASP 6.6.1, with the potentials In_d, Ga_d_GW, Zn, O and H, at 450 eV, in a periodic amorphous cell of about 72 metal atoms, made self-consistent at the one k-point (¼, ¼, ¼). Each run begins with a rough one in PBEsol, which in a charged cell gives a BRMIX warning, as it starts from neutral atoms. Every run is a single point at a structure that r²SCAN relaxed in our DFT code, in a cell that a learned potential had quenched. A defect's structure is a minimum from a search about one site. It needn't be the lowest there, nor its charge the stable one. The cell has one defect for about 100 O, and a uniform background cancels any charge. Its O are matched to the perfect film's by the least movement, which also names any vacant site, and a distance from the defect is from the nearest of that site and its H. r²SCAN and LAK are meta-GGAs, and HSE06 is a screened hybrid. A quadrupole coupling, as NMR sees it, is C_Q = eQV_zz/h, where V_zz is the largest principal value in size of the electric field gradient at the nucleus, with the atoms at rest and no spin. η is that tensor's asymmetry, from 0 to 1, and near 1 the sign of C_Q means little. Q is 2.85783 for ²H, −25.58 for ¹⁷O, 772 for ¹¹⁵In, 107 for ⁷¹Ga and 122 for ⁶⁷Zn, in mb (Pyykkö, Mol. Phys. 116, 1328, 2018), the last good to 8%. The cores are frozen, so their polarisation is left out. The atoms described are any H, any hydroxyl's O, the nearest metal to any H on metal and, where electrons are trapped, the nearby metal or pair of metals whose spheres gain most s electrons in r²SCAN. Beside an H, those must also match the metals that hold the electrons in our DFT code. If that leaves no O or no metal, the most changed one is added, which is that within 4 Å whose 1s level the defect moves most, up or down. In, Ga and Zn count as bonded to O within 2.65, 2.35 and 2.5 Å, and to H within 2.45, 2.2 and 2.25, and H to O within 1.3. Against PySCF's r²SCAN with all electrons in 11 small molecules, the gradients at In, Ga and Zn were on average 10 to 12% too small with the usual potentials, and 2 to 4% with semicore ones, which free the next s and p shells. With either they were about 4% too small at O, and 3% too large at H. In four cells of amorphous InGaZnO₄, semicore potentials raised In's by 10%, Ga's by 9% and Zn's by 4%. No value here is corrected for that. In five defects' cells with the usual potentials, a cutoff of 600 eV or four k-points moved an element's in r²SCAN by under 1% on average. No larger cell was tried, and no second code has repeated a film. Against seven measured couplings of Zn, Ga and O in crystalline oxides and hydroxides, r²SCAN's median miss was 20%, which misses our bar of 15%, LAK's 20% and HSE06's 18%. r²SCAN's were 20 to 26% too small at three Ga, 43% at the one Zn, and up to 17% too large at three O. With semicore potentials, which we tried afterwards, its median miss was 18%. We found none at In or H, or in a film. Sites with no such form, which can be most of them, give no value. Two sites that lead to one form count once, and a quantity is over those that have it in all its methods. The methods share their atoms, so they can agree on a difference that is only the sample's scatter."], "members": [{"member": "In:Ga:Zn = 2:0:1, cooled at 30 K/ps", "note": "Over 4 values, with a standard error of about 3.6. In 1, the form leaves a lasting rearrangement of the film.", "r²SCAN": 24.2, "LAK": 24.6, "HSE06": 25.1}, {"member": "In:Ga:Zn = 1:0:1, cooled at 10 K/ps", "note": "Over 5 values, with a standard error of about 3.8. In 2, the form leaves a lasting rearrangement of the film. In 1, the form relaxes to another structure in HSE06.", "r²SCAN": 21.0, "LAK": 21.5, "HSE06": 21.7}, {"member": "In:Ga:Zn = 1:0:2, cooled at 10 K/ps", "note": "Over 13 values, with a standard error of about 1.6. In 2, the form lies over another that a wider search found at its site. In 3, the form leaves a lasting rearrangement of the film.", "r²SCAN": 18.0, "LAK": 18.3, "HSE06": 18.5}, {"member": "In:Ga:Zn = 1:0:3, cooled at 30 K/ps", "note": "Over 11 values, with a standard error of about 1.7. In 4, the form leaves a lasting rearrangement of the film.", "r²SCAN": 17.7, "LAK": 18.1, "HSE06": 18.2}, {"member": "In:Ga:Zn = 1:0:5, cooled at 30 K/ps", "note": "Over 10 values, with a standard error of about 4.6.", "r²SCAN": 20.9, "LAK": 21.3, "HSE06": 21.5}], "agreement": {"margin": 6.5, "all methods": {"on_each_member's_sign": {"agree": 5, "disagree": 0}, "on_each_pair's_order": {"agree": 0, "disagree": 0, "too_close_to_tell": 10}}, "LAK against r²SCAN": {"on_each_member's_sign": {"agree": 5, "disagree": 0}, "on_each_pair's_order": {"agree": 0, "disagree": 0, "too_close_to_tell": 10}, "mean_difference": 0.4, "mean_absolute_difference_as_percent_of_the_mean_size": 2.0, "mean_absolute_difference_in_changes_between_members_as_percent_of_their_mean_size": null}, "HSE06 against r²SCAN": {"on_each_member's_sign": {"agree": 5, "disagree": 0}, "on_each_pair's_order": {"agree": 0, "disagree": 0, "too_close_to_tell": 10}, "mean_difference": 0.64, "mean_absolute_difference_as_percent_of_the_mean_size": 3.1, "mean_absolute_difference_in_changes_between_members_as_percent_of_their_mean_size": null}}}, {"quantity": "the mean over a film of the size of ⁶⁷Zn's C_Q at the nearest metal to an H on metal at charge +2, in MHz", "methods_and_checks": ["Plane-wave PAW DFT in VASP 6.6.1, with the potentials In_d, Ga_d_GW, Zn, O and H, at 450 eV, in a periodic amorphous cell of about 72 metal atoms, made self-consistent at the one k-point (¼, ¼, ¼). Each run begins with a rough one in PBEsol, which in a charged cell gives a BRMIX warning, as it starts from neutral atoms. Every run is a single point at a structure that r²SCAN relaxed in our DFT code, in a cell that a learned potential had quenched. A defect's structure is a minimum from a search about one site. It needn't be the lowest there, nor its charge the stable one. The cell has one defect for about 100 O, and a uniform background cancels any charge. Its O are matched to the perfect film's by the least movement, which also names any vacant site, and a distance from the defect is from the nearest of that site and its H. r²SCAN and LAK are meta-GGAs, and HSE06 is a screened hybrid. A quadrupole coupling, as NMR sees it, is C_Q = eQV_zz/h, where V_zz is the largest principal value in size of the electric field gradient at the nucleus, with the atoms at rest and no spin. η is that tensor's asymmetry, from 0 to 1, and near 1 the sign of C_Q means little. Q is 2.85783 for ²H, −25.58 for ¹⁷O, 772 for ¹¹⁵In, 107 for ⁷¹Ga and 122 for ⁶⁷Zn, in mb (Pyykkö, Mol. Phys. 116, 1328, 2018), the last good to 8%. The cores are frozen, so their polarisation is left out. The atoms described are any H, any hydroxyl's O, the nearest metal to any H on metal and, where electrons are trapped, the nearby metal or pair of metals whose spheres gain most s electrons in r²SCAN. Beside an H, those must also match the metals that hold the electrons in our DFT code. If that leaves no O or no metal, the most changed one is added, which is that within 4 Å whose 1s level the defect moves most, up or down. In, Ga and Zn count as bonded to O within 2.65, 2.35 and 2.5 Å, and to H within 2.45, 2.2 and 2.25, and H to O within 1.3. Against PySCF's r²SCAN with all electrons in 11 small molecules, the gradients at In, Ga and Zn were on average 10 to 12% too small with the usual potentials, and 2 to 4% with semicore ones, which free the next s and p shells. With either they were about 4% too small at O, and 3% too large at H. In four cells of amorphous InGaZnO₄, semicore potentials raised In's by 10%, Ga's by 9% and Zn's by 4%. No value here is corrected for that. In five defects' cells with the usual potentials, a cutoff of 600 eV or four k-points moved an element's in r²SCAN by under 1% on average. No larger cell was tried, and no second code has repeated a film. Against seven measured couplings of Zn, Ga and O in crystalline oxides and hydroxides, r²SCAN's median miss was 20%, which misses our bar of 15%, LAK's 20% and HSE06's 18%. r²SCAN's were 20 to 26% too small at three Ga, 43% at the one Zn, and up to 17% too large at three O. With semicore potentials, which we tried afterwards, its median miss was 18%. We found none at In or H, or in a film. Sites with no such form, which can be most of them, give no value. Two sites that lead to one form count once, and a quantity is over those that have it in all its methods. The methods share their atoms, so they can agree on a difference that is only the sample's scatter."], "members": [{"member": "In:Ga:Zn = 1:0:2, cooled at 10 K/ps", "note": "Over 6 values, with a standard error of about 2.9.", "r²SCAN": 19.4, "LAK": 19.7, "HSE06": 20.0}, {"member": "In:Ga:Zn = 1:0:3, cooled at 30 K/ps", "note": "Over 5 values, with a standard error of about 2.4.", "r²SCAN": 15.8, "LAK": 16.1, "HSE06": 16.3}, {"member": "In:Ga:Zn = 1:0:5, cooled at 30 K/ps", "note": "Over 5 values, with a standard error of about 2.7. In 1, the form leaves a lasting rearrangement of the film.", "r²SCAN": 13.5, "LAK": 13.7, "HSE06": 13.8}], "agreement": {"margin": 4.0, "all methods": {"on_each_member's_sign": {"agree": 3, "disagree": 0}, "on_each_pair's_order": {"agree": 1, "disagree": 0, "too_close_to_tell": 2}}, "LAK against r²SCAN": {"on_each_member's_sign": {"agree": 3, "disagree": 0}, "on_each_pair's_order": {"agree": 1, "disagree": 0, "too_close_to_tell": 2}, "mean_difference": 0.267, "mean_absolute_difference_as_percent_of_the_mean_size": 1.6, "mean_absolute_difference_in_changes_between_members_as_percent_of_their_mean_size": null}, "HSE06 against r²SCAN": {"on_each_member's_sign": {"agree": 3, "disagree": 0}, "on_each_pair's_order": {"agree": 1, "disagree": 0, "too_close_to_tell": 2}, "mean_difference": 0.467, "mean_absolute_difference_as_percent_of_the_mean_size": 2.9, "mean_absolute_difference_in_changes_between_members_as_percent_of_their_mean_size": null}}}]}